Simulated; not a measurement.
{"formula": "SrAuCd", "space_group": "Pnma", "property": "relaxed structure and formation energy", "method": {"name": "r²SCAN", "program": "dft", "known_error": "On alloys and other crystals with few anions or none in our tests, it missed measured formation enthalpies by 0.05 eV per atom and volumes by 1.5% on average. Its competing phases and elements may have used one too. Put on one zero, their energies agreed within 0.13 meV per atom in nine of ten, but about one magnetic run in fifty ended in another state."}, "notes": ["A learned potential took the relaxation's first steps, and DFT finished it. No distortion of lower symmetry was looked for, except any that an order of spins or orbitals brings, so the crystal may be unstable against one.", "The values with spin–orbit coupling rest on a further run, with no atom moved. All the others leave it out.", "The hull is built from a list of measured and predicted phases of these elements, in the same method. Most of those were relaxed by a learned potential and then loosely by DFT, which in a few left the potential's cell as it was.", "In our tests the cohesive energies of 22 transition metals missed by 0.4 eV per atom on average, and a compound carries its elements' errors in proportion.", "The states at the Fermi level are averaged over about 0.1 eV.", "The formation energy is relative to fcc Sr (ferromagnetic in r²SCAN, unlike the real metal; the moments lower it by about 8 meV per atom), fcc Au and hcp Cd.", "Our list of phases has no other structure of this formula, so none was compared."], "structure": {"cell": {"a": 7.711, "b": 4.547, "c": 8.925}, "sites": [["Sr", "4c", 0.0373, 0.25, 0.1843], ["Au", "4c", 0.2628, 0.25, 0.8774], ["Cd", "4c", 0.1438, 0.25, 0.5622]], "relaxed_in": "r²SCAN", "before_relaxation": {"source": "a calculated one from the Materials Project", "space_group": "Pnma", "cell": {"a": 7.739, "b": 4.525, "c": 8.979}, "sites": [["Sr", "4c", 0.0356, 0.25, 0.1843], ["Au", "4c", 0.2636, 0.25, 0.8767], ["Cd", "4c", 0.1456, 0.25, 0.563]]}}, "values": {"formation_energy_eV_per_atom": -0.653, "energy_above_hull_meV_per_atom": 0, "cohesive_energy_eV_per_atom": 2.75, "band_gap_eV": 0.0, "states_at_fermi_level_per_eV_per_atom": 0.51, "unenhanced_sommerfeld_coefficient_mJ_per_K2_per_mol_of_atoms": 1.19, "density_g_per_cm3": 8.43, "volume_Å3_per_atom": 26.07, "magnetic_order": "none", "formation_energy_with_spin_orbit_eV_per_atom": -0.656, "band_gap_with_spin_orbit_eV": 0.0, "states_at_fermi_level_with_spin_orbit_per_eV_per_atom": 0.52, "dimensions_of_bonding": 3, "is_polar": false, "nearest_neighbours_Å": {"Au–Cd": 2.9, "Sr–Au": 3.24}, "neighbours": {"Sr": "5 Au (3 at 3.24 and 2 at 3.29 Å), 6 Cd at 3.47 to 3.75 Å and 4 Sr (2 at 4.03 and 2 at 4.04 Å)", "Au": "4 Cd (2 at 2.90, 1 at 2.96 and 1 at 2.99 Å) and 5 Sr (3 at 3.24 and 2 at 3.29 Å)", "Cd": "4 Au (2 at 2.90, 1 at 2.96 and 1 at 2.99 Å), 2 Cd at 3.36 Å and 6 Sr at 3.47 to 3.75 Å [distorted cuboctahedron]"}, "lowest_mixture_of_other_formulas": [{"formula": "SrAuCd2", "space_group": "Cmcm", "share_of_atoms": 0.667, "formation_energy_eV_per_atom": -0.524, "structure_is_from": "OQMD"}, {"formula": "SrAu", "space_group": "P2_1/m", "share_of_atoms": 0.333, "formation_energy_eV_per_atom": -0.822, "structure_is_from": "the Materials Project"}], "energy_above_that_mixture_meV_per_atom": -29}, "notes_on_the_results": {"notes": ["The relaxed crystal is itself among the listed phases, one from the Materials Project, and the Materials Project or the COD lists a sample in its space group.", "No lower state came from starting with parallel spins."]}, "run_times": {"relaxation_and_ground_state": ["r²SCAN single point, 4 runs (12 atoms): from 18 s (108 k-points, light settings) to 30 s (108 k-points, spin-polarised, light settings) on 4 vCPUs (AMD EPYC), summing to 96 s.", "r²SCAN single point (12 atoms, 320 k-points): 21 s on 16 vCPUs (AMD EPYC).", "r²SCAN relaxation, 2 runs (12 atoms, 4 steps): 17 s (144 k-points) and 22 s (320 k-points) on 16 vCPUs (AMD EPYC).", "r²SCAN single point with band energies (12 atoms, 144 k-points, bands at 156 k-points): 15 s on 16 vCPUs (AMD EPYC).", "r²SCAN single point with density of states (12 atoms, 72 k-points, 576-point k-mesh for the density of states): 15 s on 16 vCPUs (AMD EPYC).", "r²SCAN+SOC single point with density of states (12 atoms, 72 k-points, 576-point k-mesh for the density of states): 82 s on 16 vCPUs (Intel Xeon).", "Together these used 52 vCPU-minutes."]}}